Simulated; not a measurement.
{"material": "amorphous SiO₂/largely crystalline HfO₂ with an oxide layer of 50% Po and 50% Ti", "family": "dipole layers between amorphous silica and largely crystalline hafnia", "design": {"dopant": "Po", "codopant": "Ti", "share": 50}, "added_cations_1e14_per_cm2": {"Po": 3.63, "Ti": 3.63}, "method": "Learned potentials made this structure. NEP89 quenched the two films, and PET-MAD relaxed them, and then, with every mass set to 25 u, melted the middle of the stack at 5000 K, held it at 3200 K for 4.5 ps, cooled it to 1400 K in 9 ps and then to 100 K, and relaxed it. r²SCAN at 500 eV (PAW, Γ point, dipole correction) then relaxed it for up to 12 steps, towards 0.12 eV/Å. Atoms tagged 0 stayed where the potentials put them, and those tagged 2 moved as one body. The undoped stacks' and crystalline oxides' values were calculated beforehand in the DFT code, with the same PAW files. A threshold shift is the vacuum step of a blank, which is the same stack with a layer of HfO₂, less this stack's.", "check_against_measurements": "This method missed its check: for six elements, differences between mean shifts were 0.32 V off, where 0.25 was allowed and predicting no change gives 0.44. That supports a large change's direction, and not its size. The other quantities are unchecked. No measured shift was compared for Po. Measured with Ti alone, in other stacks: about +0.25 V for 1 nm of its oxide (Maeng et al., Applied Physics Letters 96, 082905, 2010).", "limits": "There is no silicon channel, gate metal or fixed charge, and the layer was put at the interface by hand. The potentials have no explicit long-range electrostatics. PET-MAD's energies favour large dipoles more than r²SCAN's do, so it probably exaggerates differences between layers. The slab's free faces can set its gap. The melt's height is fixed by an assumed volume for each oxide, which the added thickness mostly repeats.", "note": "This is one small glass. Its step scatters from glass to glass by 0.6 to 1.2 V, depending on the layer, so only the mean of many is a prediction. A state's shares are as the DFT code divides it among the atoms, and another division would give other shares.", "zero_of_the_shifts": "The blank only adds HfO₂ to HfO₂, which should shift nothing, yet its vacuum step lies 0.26 ± 0.05 V from that of the stack with no layer, for an unknown cause. So the zero of these shifts is unsure by about that much, and those from the blank were mostly more negative than the measured ones.", "threshold_shift_of_all_cells_V": {"mean": -0.823, "standard_error": 0.069, "cells": 125, "mean_from_the_stack_with_no_layer": -0.55}, "r2SCAN": {"vacuum_step_hafnia_less_silica_eV": -0.203, "slab_gap_eV": 3.162, "highest_filled_state_shares": {"O": 0.95, "Si": 0.0, "Hf": 0.05, "Po": 0.0, "Ti": 0.0}, "lowest_empty_state_shares": {"O": 0.2, "Si": 0.0, "Hf": 0.02, "Po": 0.04, "Ti": 0.73}, "threshold_shift_V": -1.225, "largest_force_left_eV_per_angstrom": 0.118, "dopants": {"Po": {"effective_coordination_number": 4.54, "oxygen_bond_angstrom": 2.134, "share_of_its_oxygens_on_Si": 0.39, "share_of_its_oxygens_on_Hf": 0.44}, "Ti": {"effective_coordination_number": 4.11, "oxygen_bond_angstrom": 1.864, "share_of_its_oxygens_on_Si": 0.06, "share_of_its_oxygens_on_Hf": 0.81}}, "Si_O_Si_bridges": 41, "oxygens_on_one_Si": 13, "O_O_bonds": 0}, "structure_from_the_learned_potentials": {"cell_angstrom": [10.5, 10.5, 29.0], "elements": "O Si Si Si O O O Si O O O Si Si O Si O Si Si Si O Si O O Si O O O Si Si O O O O O Si O O Si O O Si O O O O Si O O Si O O O O Si O Si O O O Si Si O O Si O O O O O O O O O O O O O O O Hf O O O Hf O O O Hf O O Hf O Hf O O O O Hf O O O Hf O O Hf O O Hf Hf Hf O O O Hf O Hf O O O O O Hf Hf Hf Hf O O O Hf Hf O O Hf O O O Hf Hf Hf O Hf O O O O O Po O Ti Ti O Ti O Po O O O O Po O O Po O O Ti O O O", "tags": "001111000001101110010001101001100011101001111100110101001111100011011110122121111112121212212111211222211221211221212212121221111222122211212221111111111111111111111111", "positions_angstrom": [[3.377, 3.662, 5.82], [4.443, 4.417, 6.804], [7.242, 6.704, 8.922], [3.112, 3.748, 14.57], [6.6, 6.062, 10.259], [6.787, 4.101, 15.544], [4.053, 10.207, 8.268], [3.452, 9.07, 7.265], [10.32, 10.194, 5.633], [0.429, 7.787, 6.916], [9.6, 4.135, 7.131], [2.768, 0.824, 13.682], [4.391, 10.325, 9.846], [0.727, 4.237, 5.176], [6.607, 4.843, 11.273], [2.999, 0.264, 10.49], [9.504, 9.883, 15.525], [1.226, 7.245, 8.265], [0.24, 4.218, 8.25], [1.643, 3.516, 15.149], [5.361, 7.169, 6.748], [0.87, 9.965, 8.088], [9.397, 2.346, 5.142], [9.588, 8.578, 10.045], [0.795, 1.423, 9.826], [4.699, 8.564, 6.361], [5.507, 0.996, 9.693], [9.644, 3.925, 5.544], [10.428, 0.563, 8.763], [1.431, 6.092, 11.729], [9.355, 10.132, 9.552], [4.219, 6.012, 6.681], [7.773, 5.666, 7.775], [6.551, 6.678, 5.756], [2.065, 1.506, 10.812], [5.639, 3.552, 10.419], [10.094, 3.809, 9.653], [0.819, 9.331, 6.588], [2.715, 2.918, 17.875], [2.749, 7.837, 8.103], [1.814, 3.294, 6.022], [8.389, 7.725, 9.337], [1.766, 1.333, 12.415], [3.654, 10.099, 13.089], [9.67, 2.203, 11.733], [2.987, 5.927, 12.109], [6.019, 4.172, 6.411], [0.948, 5.666, 8.361], [6.431, 1.98, 10.514], [6.468, 1.594, 12.052], [9.992, 1.498, 7.51], [9.584, 8.472, 11.647], [1.41, 1.772, 5.612], [3.998, 3.942, 9.942], [2.364, 9.515, 6.137], [7.235, 5.285, 6.266], [5.774, 8.594, 13.351], [2.948, 2.847, 10.478], [0.485, 7.888, 9.558], [9.006, 3.115, 10.626], [4.471, 8.814, 12.448], [4.112, 3.984, 8.328], [5.928, 7.349, 8.276], [10.37, 1.303, 5.928], [8.747, 0.371, 16.598], [0.302, 9.144, 16.242], [1.483, 3.366, 7.62], [7.864, 2.25, 9.811], [4.865, 9.153, 10.868], [8.135, 4.32, 11.279], [3.727, 5.311, 10.748], [8.346, 4.826, 5.149], [5.63, 6.559, 15.778], [3.47, 5.424, 22.04], [10.468, 0.173, 22.037], [6.222, 1.402, 15.288], [6.968, 7.951, 21.85], [1.65, 1.735, 20.171], [0.314, 7.222, 14.209], [2.154, 10.111, 17.004], [6.966, 6.281, 18.192], [3.198, 8.718, 15.917], [0.682, 0.992, 17.551], [10.469, 3.95, 23.426], [3.966, 0.307, 17.618], [8.717, 2.656, 23.797], [3.93, 6.341, 17.745], [1.719, 1.286, 22.32], [7.55, 9.367, 18.87], [5.218, 7.908, 23.805], [3.47, 3.948, 23.422], [7.476, 3.757, 17.781], [5.22, 1.285, 22.32], [10.459, 3.897, 18.381], [10.296, 9.744, 19.582], [9.116, 5.647, 16.258], [3.467, 2.697, 21.836], [8.806, 5.323, 18.487], [5.191, 6.609, 20.264], [1.723, 5.096, 23.856], [3.469, 0.17, 22.034], [8.719, 6.542, 22.337], [1.718, 2.656, 23.79], [6.099, 9.283, 16.416], [3.523, 7.517, 19.429], [8.719, 10.352, 23.854], [10.47, 5.426, 22.044], [8.957, 0.224, 18.656], [10.468, 9.205, 23.432], [0.982, 2.855, 16.97], [8.627, 8.519, 15.384], [5.219, 2.655, 23.792], [10.461, 2.701, 21.839], [6.714, 7.99, 14.969], [5.219, 5.095, 23.855], [3.541, 2.83, 19.644], [10.46, 7.952, 21.851], [8.716, 7.909, 23.812], [9.637, 0.242, 14.174], [6.968, 2.699, 21.837], [8.761, 6.878, 20.158], [8.718, 1.289, 22.322], [6.828, 7.686, 19.683], [5.221, 6.537, 22.333], [6.97, 3.948, 23.425], [8.417, 4.203, 20.067], [5.194, 1.668, 20.212], [9.611, 2.843, 15.932], [6.943, 2.806, 19.656], [3.469, 9.204, 23.429], [6.971, 5.424, 22.042], [1.72, 10.351, 23.851], [0.221, 7.893, 19.657], [5.218, 10.351, 23.852], [1.716, 7.909, 23.804], [8.721, 5.097, 23.858], [5.67, 4.957, 17.175], [7.693, 2.226, 16.353], [6.969, 9.203, 23.431], [1.792, 6.79, 20.25], [1.719, 6.538, 22.334], [6.97, 0.171, 22.037], [3.467, 7.949, 21.848], [8.616, 1.522, 20.116], [9.948, 7.088, 18.02], [3.627, 7.392, 12.465], [3.306, 6.768, 15.771], [2.043, 0.575, 15.072], [0.595, 3.242, 20.094], [10.354, 7.165, 16.102], [7.933, 6.443, 13.948], [5.646, 10.19, 17.859], [2.002, 4.201, 20.22], [5.999, 2.766, 13.781], [6.906, 1.311, 18.077], [5.977, 4.893, 12.694], [3.114, 4.868, 13.355], [5.174, 3.924, 18.92], [10.126, 2.304, 13.78], [5.084, 8.85, 19.112], [1.391, 6.386, 16.525], [10.042, 6.536, 12.528], [9.883, 4.565, 13.665], [3.59, 2.279, 13.88], [8.401, 4.908, 14.734], [4.164, 4.222, 15.704], [8.096, 2.82, 14.028], [2.072, 8.698, 18.556]]}, "structure_after_r2SCAN": {"cell_angstrom": [10.5, 10.5, 29.0], "elements": "O Si Si Si O O O Si O O O Si Si O Si O Si Si Si O Si O O Si O O O Si Si O O O O O Si O O Si O O Si O O O O Si O O Si O O O O Si O Si O O O Si Si O O Si O O O O O O O O O O O O O O O Hf O O O Hf O O O Hf O O Hf O Hf O O O O Hf O O O Hf O O Hf O O Hf Hf Hf O O O Hf O Hf O O O O O Hf Hf Hf Hf O O O Hf Hf O O Hf O O O Hf Hf Hf O Hf O O O O O Po O Ti Ti O Ti O Po O O O O Po O O Po O O Ti O O O", "tags": "001111000001101110010001101001100011101001111100110101001111100011011110122121111112121212212111211222211221211221212212121221111222122211212221111111111111111111111111", "positions_angstrom": [[3.377, 3.662, 5.82], [4.443, 4.417, 6.804], [7.266, 6.734, 8.899], [3.252, 3.846, 14.446], [6.699, 6.115, 10.273], [7.008, 4.238, 15.527], [4.053, 10.207, 8.268], [3.452, 9.07, 7.265], [10.32, 10.194, 5.633], [0.429, 7.787, 6.916], [9.6, 4.135, 7.131], [2.933, 0.917, 13.614], [4.432, 10.379, 9.825], [0.727, 4.237, 5.176], [6.629, 4.901, 11.285], [3.038, 0.301, 10.47], [9.718, 9.953, 15.466], [1.226, 7.245, 8.265], [0.24, 4.218, 8.25], [1.807, 3.558, 15.051], [5.361, 7.169, 6.748], [0.87, 9.965, 8.088], [9.397, 2.346, 5.142], [9.574, 8.6, 10.028], [0.829, 1.434, 9.802], [4.699, 8.564, 6.361], [5.504, 1.089, 9.681], [9.644, 3.925, 5.544], [10.428, 0.563, 8.763], [1.536, 6.271, 11.635], [9.353, 10.167, 9.562], [4.219, 6.012, 6.681], [7.773, 5.666, 7.775], [6.551, 6.678, 5.756], [2.102, 1.542, 10.782], [5.67, 3.619, 10.415], [10.087, 3.839, 9.656], [0.819, 9.331, 6.588], [2.927, 3.064, 17.812], [2.749, 7.837, 8.103], [1.814, 3.294, 6.022], [8.401, 7.794, 9.227], [1.848, 1.38, 12.398], [3.811, 10.185, 13.034], [9.755, 2.246, 11.73], [3.07, 6.049, 12.032], [6.019, 4.172, 6.411], [0.948, 5.666, 8.361], [6.437, 2.032, 10.551], [6.428, 1.695, 12.092], [9.992, 1.498, 7.51], [9.517, 8.466, 11.616], [1.41, 1.772, 5.612], [4.032, 3.988, 9.938], [2.364, 9.515, 6.137], [7.235, 5.285, 6.266], [5.933, 8.664, 13.286], [2.975, 2.902, 10.48], [0.474, 7.9, 9.55], [9.021, 3.135, 10.656], [4.612, 8.89, 12.408], [4.112, 3.984, 8.328], [5.928, 7.349, 8.276], [10.37, 1.303, 5.928], [8.954, 0.47, 16.505], [0.519, 9.237, 16.192], [1.483, 3.366, 7.62], [7.878, 2.269, 9.849], [4.966, 9.22, 10.822], [8.137, 4.319, 11.333], [3.79, 5.39, 10.681], [8.346, 4.826, 5.149], [5.848, 6.676, 15.708], [3.744, 5.565, 21.977], [10.743, 0.314, 21.974], [6.322, 1.564, 15.346], [7.243, 8.093, 21.786], [1.931, 1.85, 20.097], [0.473, 7.326, 14.136], [2.4, 10.208, 16.966], [7.227, 6.409, 18.126], [3.374, 8.804, 15.847], [0.892, 1.105, 17.484], [10.744, 4.091, 23.362], [4.208, 0.423, 17.548], [8.992, 2.798, 23.734], [4.173, 6.446, 17.683], [1.994, 1.428, 22.256], [7.829, 9.482, 18.765], [5.493, 8.05, 23.742], [3.744, 4.09, 23.359], [7.744, 3.867, 17.745], [5.495, 1.427, 22.256], [10.706, 4.012, 18.33], [10.546, 9.856, 19.508], [9.368, 5.752, 16.187], [3.742, 2.839, 21.773], [9.067, 5.424, 18.456], [5.461, 6.753, 20.19], [1.998, 5.238, 23.793], [3.744, 0.312, 21.971], [8.994, 6.683, 22.274], [1.993, 2.797, 23.727], [6.312, 9.378, 16.314], [3.784, 7.645, 19.401], [8.994, 10.494, 23.79], [10.744, 5.567, 21.981], [9.234, 0.351, 18.58], [10.743, 9.347, 23.369], [1.2, 2.964, 16.916], [8.831, 8.596, 15.333], [5.494, 2.796, 23.728], [10.736, 2.843, 21.775], [6.927, 8.078, 14.881], [5.494, 5.237, 23.792], [3.798, 2.966, 19.583], [10.735, 8.094, 21.788], [8.991, 8.051, 23.748], [9.885, 0.292, 14.106], [7.242, 2.841, 21.774], [9.031, 7.01, 20.081], [8.993, 1.43, 22.259], [7.102, 7.834, 19.631], [5.496, 6.679, 22.27], [7.245, 4.09, 23.362], [8.655, 4.348, 20.029], [5.456, 1.81, 20.146], [9.804, 2.958, 15.883], [7.2, 2.918, 19.617], [3.744, 9.346, 23.366], [7.246, 5.566, 21.978], [1.995, 10.493, 23.787], [0.469, 8.009, 19.62], [5.493, 10.492, 23.788], [1.991, 8.051, 23.74], [8.996, 5.239, 23.794], [5.943, 5.125, 17.168], [7.891, 2.33, 16.321], [7.244, 9.345, 23.368], [2.056, 6.916, 20.178], [1.994, 6.68, 22.27], [7.245, 0.312, 21.974], [3.742, 8.091, 21.785], [8.887, 1.654, 20.03], [10.244, 7.173, 17.959], [3.757, 7.481, 12.43], [3.548, 6.864, 15.715], [2.256, 0.705, 15.029], [0.869, 3.349, 20.038], [10.603, 7.259, 16.072], [8.108, 6.465, 13.889], [5.895, 10.303, 17.771], [2.272, 4.326, 20.16], [6.105, 2.925, 13.857], [7.149, 1.417, 18.033], [5.965, 5.006, 12.681], [3.157, 4.976, 13.258], [5.418, 4.056, 18.849], [10.281, 2.352, 13.753], [5.358, 8.975, 19.024], [1.639, 6.42, 16.386], [10.162, 6.606, 12.507], [10.068, 4.622, 13.579], [3.754, 2.394, 13.713], [8.64, 4.959, 14.709], [4.387, 4.288, 15.501], [8.24, 2.861, 14.013], [2.343, 8.825, 18.495]]}, "run_times": ["melt and quench of 2 cells with the learned potential PET-MAD, 64 runs (168 atoms): 2,137 to 4,847 s each on 4 vCPUs (AMD EPYC, Intel Xeon).", "r²SCAN relaxation, 127 runs (168 atoms): 443 to 2,405 s each on 16 vCPUs (AMD EPYC, Intel Xeon).", "HSE06 single point, 4 runs (168 atoms): 873 to 1,854 s each on 16 vCPUs (AMD EPYC, Intel Xeon)."]}